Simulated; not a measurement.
{"formula": "CuBSeS", "space_group": "Cc", "property": "band gap's change with temperature", "method": {"name": "the non-adiabatic theory of Allen, Heine and Cardona, with r²SCAN's electrons and harmonic phonons from displaced atoms in a supercell, and a learned potential's thermal expansion", "program": "VASP 6.6.1, with our DFT code for the Born charges, the electronic permittivity and the expansion's effect on the gap; UPET 0.3.1 for the learned potentials; phonopy 4.13.0 to test the phonons; and our own scripts for the force constants, the longest polar waves, Fröhlich's estimate and the expansion", "known_error": "In our tests on tetrahedral group IV, III–V and II–VI semiconductors, 12 slopes near 300 K were typically 12% off measurement, mostly too gentle, and 15 zero-point shifts 40% off (most against the values in Miglio et al., arXiv:2011.12765), mostly too large in size, but other crystals may err far more: in LiH the method missed nearly all of the gap's measured fall from 0 to 300 K."}, "notes": ["Each shift, and each change of the cell, is from the static crystal, whose atoms are at rest. A band edge's shift is positive upward in energy. The edges' wave vectors are the ground state's, and a real or warm crystal may order its valleys otherwise. Excitons, spin–orbit coupling and the phonons' anharmonicity are left out.", "The thermal expansion is by the quasi-harmonic approximation to first order, in the learned potential PET-OMAD, on a structure that the potential relaxed and DFT didn't. Its strains are put on the cell that is given, and DFT gives their effect on the gap.", "Such potentials' expansions are typically 10 to 20% off measurement, and sometimes far more, and they often err on which axis expands more.", "The phonons were calculated in one supercell, of 64 atoms and with one wave vector for its electrons, and interpolated to a mesh of 20×20×18, with a correction for longer polar waves.", "The real gap of some compounds of Cu widens with warming. If this is such a crystal, even the slope's sign may be wrong. After our tests, and with our DFT code, this method gave PbTe +0.03 meV/K in all and −0.08 at a fixed lattice, against a measured +0.3 to +0.5 (quoted in arXiv:1809.02643).", "Fröhlich's binding, αħω, is what the field of the polar phonons alone would give a carrier at its band edge, and is only for comparison. Its mass is the square of the mean of √m over directions and over the edge's bands, a polar phonon's energy from the edge.", "The gap at 300 K is the ground state's gap plus the shift, so it has that gap's error.", "The remaining notes are on the crystal's structure and ground state.", "r²SCAN puts Cu's and Ag's filled d levels too high, so such a compound's gap is typically 0.6 to 1.1 eV too narrow, and can close."], "values": {"slope_at_300_K_meV_per_K": -0.06, "zero_point_shift_meV": -53, "shift_at_300_K_meV": -58, "change_from_0_to_300_K_meV": -5, "band_gap_at_300_K_in_r²SCAN_eV": 1.59, "by_vibrations_at_a_fixed_lattice": {"slope_at_300_K_meV_per_K": -0.13, "zero_point_shift_meV": -77, "shift_at_300_K_meV": -94}, "by_thermal_expansion": {"slope_at_300_K_meV_per_K": 0.07, "zero_point_shift_meV": 24, "shift_at_300_K_meV": 37}, "valence_edge_at_a_fixed_lattice": {"at": "Γ", "slope_at_300_K_meV_per_K": -0.06, "zero_point_shift_meV": 11, "shift_at_300_K_meV": -5}, "conduction_edge_at_a_fixed_lattice": {"at": "Γ", "slope_at_300_K_meV_per_K": -0.19, "zero_point_shift_meV": -66, "shift_at_300_K_meV": -99}, "frohlich_coupling": {"hole": 0.18, "electron": 0.16}, "frohlich_binding_meV": {"hole": 10, "electron": 9}, "frohlich_mass_m_e": {"hole": 0.54, "electron": 0.45}, "mean_electronic_permittivity": 8.4, "mean_static_permittivity": 9.6, "mean_polar_phonon_meV": 56, "mean_phonon_meV": 37, "rms_displacement_along_one_axis_pm": {"B": {"0 K": 5.8, "300 K": 7.8}, "S": {"0 K": 4.5, "300 K": 7.1}, "Cu": {"0 K": 4.8, "300 K": 9.9}, "Se": {"0 K": 3.7, "300 K": 7.1}}, "volume_change_in_a_learned_potential_percent": {"0 K": 0.78, "300 K": 1.22}, "axes_change_at_300_K_in_a_learned_potential_percent": {"a": 0.4, "b": 0.28, "c": 0.34}}, "structure": {"cell": {"a": 7.272, "b": 7.272, "c": 5.846, "beta": 127.08}, "sites": [["Cu", "4a", 0, 0.137, 0], ["B", "4a", 0.0228, 0.385, 0.5011], ["Se", "4a", 0.165, 0.1479, 0.7502], ["S", "4a", 0.1161, 0.4019, 0.2516]], "relaxed_in": "r²SCAN", "starting_structure": "a calculated one from the Open Quantum Materials Database"}, "ground_state": {"method": "r²SCAN", "program": "our DFT code", "energy_above_hull_meV_per_atom": 35, "band_gap_eV": 1.65, "magnetic_order": "none"}, "notes_on_the_results": {"notes": ["A second learned potential, PET-MAD, gives its own expansion, likewise of a structure that it relaxed, which moves the gap by +14 meV at 0 K and +13 meV at 300 K, with a slope of +0.008 meV/K.", "Halving that mesh moves the shifts at 0 and 300 K by 2 and 0 meV, and the slope by 0.01 meV/K.", "In VASP's runs for the vibrations, the gap between the wave vectors of the ground state's edges is 1.66 eV before any shift."]}, "run_times": {"this_property": ["Our DFT code, r²SCAN single point, 8 runs (8 atoms): from 10 s (120 k-points) to 24 s (300 k-points) on 4 vCPUs (AMD EPYC), summing to 2.7 min.", "Our DFT code, r²SCAN DFPT permittivity and Born charges with their ground state (8 atoms, 120 k-points, further k-points of its own for the field's response): 25 s on 16 vCPUs (AMD EPYC).", "The learned potential PET-OMAD, relaxation, and quasi-harmonic phonons in supercells (8-atom unit cell): 2.3 min on 4 vCPUs (AMD EPYC).", "Our DFT code, r²SCAN single point with band energies, 7 runs (8 atoms, 75 k-points): from 13 s (bands at 61 k-points) to 19 s (bands at 80 k-points) on 4 vCPUs (AMD EPYC), summing to 1.9 min.", "The learned potential PET-MAD, relaxation, and quasi-harmonic phonons in supercells (8-atom unit cell): 2.8 min on 4 vCPUs (AMD EPYC)."]}}